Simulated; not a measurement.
{"formula": "TaNb3S6", "space_group": "P6_322", "property": "band gap", "method": {"name": "HSE06, without phonons or spin–orbit coupling", "program": "dft", "known_error": "In our one test on a magnet of a 4d or 5d metal HSE06's gap was about 2 eV wider than the measured one, and in 44 magnetic insulators of 3d metals it missed by 0.7 eV on average."}, "notes": ["HSE06's band edges were sought on its k-mesh, at points where the ground state's bands lie at or near their edges, and where its own levels pointed to a narrower gap. So a place that symmetry doesn't fix is usually taken from those bands, and is only rough.", "Spin–orbit coupling, which is left out, may change this gap.", "Coordinates of k are in the reciprocal axes of the conventional cell.", "The remaining notes are on the crystal's structure and ground state.", "The magnetic orders were compared without spin–orbit coupling, which is strong on Ta, and can change which is lowest.", "r²SCAN can choose the wrong magnetic order, or give one to a crystal that really has none."], "caution": "Some of these results are doubtful; see the notes after them.", "structure": {"cell": {"a": 5.801, "c": 12.583}, "sites": [["Ta", "2c", "1/3", "2/3", 0.25], ["Nb", "2a", 0, 0, 0], ["Nb", "4f", "1/3", "2/3", 0.5028], ["S", "12i", -0.0027, 0.3315, 0.6252]], "relaxed_in": "r²SCAN", "starting_structure": "a guess, made by putting other elements into another crystal's structure, and relaxing or resizing it with learned potentials"}, "values": {"band_gap_eV": 0.64, "gap_type": "indirect", "valence_top_at": "Γ", "conduction_bottom_at": "M", "least_direct_gap_eV": 0.99, "least_direct_gap_at": "near k = (0, 0, 0.13)", "band_gap_with_spin_orbit_eV": null}, "ground_state": {"method": "r²SCAN", "program": "dft", "energy_above_hull_meV_per_atom": 41, "band_gap_eV": 0.36, "band_gap_with_spin_orbit_eV": 0.27, "magnetic_order": "antiferromagnetic"}, "notes_on_the_results": {"notes": ["HSE06 can hold up moments and open a false gap in a compound of a 4d or 5d metal that is really a metal, as many ruthenates and molybdates are.", "HSE06 with spin–orbit coupling isn't set up here for magnets. The change that the coupling makes in r²SCAN would leave a gap of 0.54 eV, but what it does to this partly filled shell there needn't hold in HSE06."]}, "run_times": {"this_property": ["HSE06 single point with band energies (20 atoms, 32 k-points, bands at 2 k-points, spin-polarised): 99 s on 16 vCPUs (AMD EPYC).", "HSE06 single point with band energies (20 atoms, 32 k-points, bands at 2 k-points, spin-polarised): 76 s on 32 vCPUs (AMD EPYC).", "PBEsol+U single point, 2 runs (20 atoms, 18 k-points, spin-polarised): 13 to 19 s each on 4 vCPUs (AMD EPYC).", "PBEsol+U search for the lowest filling of the orbitals (20 atoms, 18 k-points, spin-polarised, light settings): 43 s on 4 vCPUs (AMD EPYC).", "Together these used 72 vCPU-minutes."]}}